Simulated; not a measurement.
{"formula": "CaC2O2N2", "space_group": "R3c", "property": "lattice thermal conductivity", "of": {"temperature_K": 300}, "method": {"name": "the phonons' Boltzmann equation with three-phonon, four-phonon and isotope scattering, and wave-like tunnelling between branches, on forces from r²SCAN", "program": "The DFT code, phono3py 4.13 and FourPhonon 1.3, with our own scripts for the force constants", "known_error": "In our test of r²SCAN near 300 K on 7 crystals with such strongly damped phonons, it was typically a factor of 1.4 from the measured value, and mostly too low."}, "notes": ["The crystal is taken as perfectly ordered, and any mixing of its elements on one kind of site, as in a solid solution, would usually lower the conductivity, and greatly if their masses differ widely.", "The conductivity is a mean over directions, for the perfect lattice as it is at 0 K, whether or not that survives to this temperature.", "The force constants were fitted to the forces in 48 randomly displaced supercells, with Born charges found by perturbation theory with r²SCAN.", "The strongest bonds set the cubic forces' share, which says little of a loosely held atom.", "The carriers' medians are weighted by the heat that each mode carries, and that of the free path needn't be the product of the other two. These medians follow whichever modes still carry the heat, so more scattering can raise them.", "Branches are counted from the lowest at each wavevector.", "The phonons' mesh has 225 wavevectors, and a listed mode's share of the heat is that of all its equivalent wavevectors together. The modes nearest Γ also stand for the longer waves that the mesh misses, so their shares, and those of the lowest frequencies, depend on the mesh. The four-phonon rates are sampled at random, so the lifetime and share of a mode that is scattered mostly that way can be far off.", "Tunnelling between branches is in the conductivity, and is left out of the shares of the heat and of the medians.", "The grains' walls are taken to scatter every phonon. The values by axis within one grain have the bulk crystal's tunnelling.", "An element's sites are numbered in the order in which the structure lists them.", "Wavevectors q are in the reciprocal axes of the conventional cell.", "The remaining notes are on the crystal's structure and ground state.", "The gap in r²SCAN is typically 20 to 30% too narrow, by our tests."], "caution": "Some of these results are doubtful; see the notes after them.", "values": {"conductivity_W_per_m_K": 0.87, "conductivity_by_axis_W_per_m_K": {"a": 0.91, "b": 0.91, "c": 0.8}, "isotopically_pure_conductivity_W_per_m_K": 0.89, "conductivity_in_100_nm_grains_W_per_m_K": 0.87, "conductivity_by_axis_within_one_100_nm_grain_W_per_m_K": {"a": 0.91, "b": 0.91, "c": 0.79}, "frequency_below_which_heat_is_carried_in_100_nm_grains_cm-1": {"50%": 83, "90%": 323}, "percent_of_heat_by_the_lowest_three_branches_in_100_nm_grains": 40, "lattice_thermal_diffusivity_mm2_per_s": 0.42, "isochoric_heat_capacity_MJ_per_m3_K": 2.06, "heat_carriers": {"median_free_path_nm": 1.0, "median_speed_km_per_s": 1.8, "median_lifetime_ps": 0.53, "percent_of_heat_capacity_that_carries_half_the_heat": 4.0}, "frequency_below_which_heat_is_carried_cm-1": {"50%": 81, "90%": 321}, "percent_of_heat_by_frequency_cm-1": {"0 to 100": 57, "100 to 200": 21, "200 to 300": 8, "300 to 400": 5, "400 to 500": 0, "500 to 600": 0, "600 to 700": 0, "700 to 800": 2, "800 to 900": 5, "over 900": 2}, "percent_of_heat_by_branch": {"1": 13, "2": 17, "3": 10, "4": 4, "5": 6, "6": 3, "7 to 126": 47}, "modes_that_carry_the_most_heat": [{"branch": 2, "at": "q = (1/5, 0, 1/3)", "equivalent_wavevectors": 6, "frequency_cm-1": 38, "speed_km_per_s": 4.1, "lifetime_ps": 1.1, "percent_of_heat": 2.9}, {"branch": 3, "at": "q = (1/5, 0, 1/3)", "equivalent_wavevectors": 6, "frequency_cm-1": 50, "speed_km_per_s": 4.2, "lifetime_ps": 0.89, "percent_of_heat": 2.5}, {"branch": 3, "at": "q = (0, 0, 1/3)", "equivalent_wavevectors": 2, "frequency_cm-1": 50, "speed_km_per_s": 5.2, "lifetime_ps": 1.1, "percent_of_heat": 2.3}, {"branch": 1, "at": "q = (0, 0, 1/3)", "equivalent_wavevectors": 2, "frequency_cm-1": 17, "speed_km_per_s": 2.0, "lifetime_ps": 6.3, "percent_of_heat": 1.9}, {"branch": 2, "at": "q = (0, 0, 1/3)", "equivalent_wavevectors": 2, "frequency_cm-1": 17, "speed_km_per_s": 2.0, "lifetime_ps": 6.3, "percent_of_heat": 1.9}, {"branch": 1, "at": "q = (1/5, 0, 0)", "equivalent_wavevectors": 6, "frequency_cm-1": 12, "speed_km_per_s": 1.8, "lifetime_ps": 4.4, "percent_of_heat": 1.9}, {"branch": 2, "at": "q = (1/5, 1/5, 1/3)", "equivalent_wavevectors": 12, "frequency_cm-1": 47, "speed_km_per_s": 2.7, "lifetime_ps": 0.95, "percent_of_heat": 1.6}, {"branch": 2, "at": "q = (2/5, 0, 1/3)", "equivalent_wavevectors": 6, "frequency_cm-1": 48, "speed_km_per_s": 3.3, "lifetime_ps": 1.2, "percent_of_heat": 1.6}], "heat_capacity_weighted_anharmonic_linewidth_percent_of_frequency": 7.7, "cubic_forces_at_classical_thermal_displacements_percent_of_harmonic": 11, "four_phonon_percent_of_heat_carrying_phonons_scattering": 22, "tunnelling_percent_of_conductivity": 70}, "structure": {"cell": {"a": 11.503, "c": 12.074}, "sites": [["Ca", "18b", 0.0063, 0.3585, 0], ["C", "18b", 0.122, 0.0158, 0.1428], ["C", "18b", 0.1307, 0.0441, 0.883], ["O", "18b", 0.1261, 0.4242, 0.8152], ["O", "18b", 0.1663, 0.4086, 0.5448], ["N", "18b", 0.0165, 0.1263, 0.6417], ["N", "18b", 0.0461, 0.1353, 0.3842]], "relaxed_in": "r²SCAN", "starting_structure": "a calculated one from the Materials Project"}, "ground_state": {"method": "r²SCAN", "program": "dft", "energy_above_hull_meV_per_atom": 6, "magnetic_order": "none"}, "notes_on_the_results": {"notes": ["The conductivity would be 13% higher without four-phonon scattering, and unchanged in the relaxation-time approximation.", "Our own correction for the longest sound waves, which phono3py's mesh samples poorly, gives 3% of the conductivity.", "Tunnelling isn't calculated again for the mean values without four-phonon scattering, with one isotope of each element and in grains, but is held at 0.61 W/(m K).", "By the fitted force constants, the lowest optical mode at Γ is 52 cm⁻¹, with 45% of its kinetic energy on O (38% on O2), 34% on Ca, 11% on N and 11% on C; and the lowest mode of the waves that double the cell, at q = (0, 1/2, 1), is 35 cm⁻¹, moving the atoms mostly along c, with 45% of its kinetic energy on O (28% on O2 and 16% on O1), 24% on Ca, 18% on N and 13% on C. Under 40 cm⁻¹ the fit can be off by tens of cm⁻¹, and can hide a weak instability.", "At 300 K its phonons are strongly damped. Heat then also shifts their frequencies, which is left out, and can change the value by a third or more.", "A separate calculation of its harmonic spectrum, by frozen waves, found no imaginary mode at its own wavevectors."]}, "run_times": {"this_property": ["Drawing of randomly displaced supercells: 5 s on 4 vCPUs (AMD EPYC).", "r²SCAN single point, 52 runs: from 12 s (126 atoms, 4 k-points) to 50 s (210 atoms, 4 k-points) on 16 vCPUs (AMD EPYC), summing to 19 min.", "r²SCAN DFPT permittivity and Born charges with their ground state (42 atoms, 3×3×3 k-mesh, further k-points of its own for the field's response): 27 s on 16 vCPUs (AMD EPYC).", "phono3py and FourPhonon, phonon Boltzmann transport with three-phonon scattering and randomly sampled four-phonon processes, after a fit of force constants to given forces (42 atoms, 225 three-phonon q-points): 12 min on 16 vCPUs (AMD EPYC).", "Together these used 8.5 vCPU-hours."]}}